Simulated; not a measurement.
{"series": "on α-cristobalite SiO₂(101) with 4.9 single silanols per nm²: first FeL₂ binds at O–H and loses L as HL; and in this step HCOOH replaces the grafted group's L with O₂CH, releasing HL", "what_changes": "the ligand L", "about": "These values are gathered from the members' own records, and the series may have further members that aren't given here. A pair of members is compared in the methods that have both. The methods disagree on it if two put it in opposite orders, each by more than any stated margin, and it's otherwise too close to tell if one is within that margin. Signs are counted likewise. A percentage is null where the mean size is within the margin. Agreement between methods doesn't show that they're right.", "quantities": [{"quantity": "the barrier from the lowest earlier minimum on the surface to the saddle, in eV", "methods_and_checks": ["Plane-wave PAW DFT on slabs in the DFT code, with no zero-point terms. A learned potential proposed the structures, r²SCAN+rVV10 converged them, and any other method is a single point on those. This sort of step missed our check against measurements. Against 4 measured apparent activation energies, of silanes with silica's OH and of water with Al–CH₃, with zero-point terms added, r²SCAN+rVV10 was off by 0.27 eV on average (31% of their mean size), and too low in 2. On the same structures the error was 0.26 eV (30%) in HSE06-D3(BJ), 0.28 eV (33%) in rev-vdW-DF2, 0.48 eV (56%) in RPBE. Of 5 differences over 0.3 eV between those cases, r²SCAN+rVV10 had the right sign in 3, and was off by 0.45 eV (55%) on average. One reference was measured in supercritical CO₂, and one is our slope through two measured rates. No barrier of a metal precursor, or on a nitride, was checked. As a rough test of energies, one molecule's ligand exchanges in r²SCAN+rVV10 released this share of a whole cycle's measured heat, which includes the film's condensation: 72% for Al₂O₃. RPBE has no dispersion term, so can put a state that dispersion binds, as it does a large adsorbed molecule, far too high. The methods' agreement is therefore also counted without it."], "members": [{"member": "Cp", "r²SCAN+rVV10": 0.41, "HSE06-D3(BJ)": 0.5, "rev-vdW-DF2": 0.29, "RPBE": 0.23, "ωB97M-V": 0.71}, {"member": "iPr-amd", "note": "Its own record lists a doubt.", "r²SCAN+rVV10": 0.12, "HSE06-D3(BJ)": 0.12, "rev-vdW-DF2": 0.13, "RPBE": 0.08, "ωB97M-V": 0.06}], "agreement": {"margin": 0.03, "all methods but RPBE": {"on_each_member's_sign": {"agree": 2, "disagree": 0}, "on_each_pair's_order": {"agree": 1, "disagree": 0}}, "all methods": {"on_each_member's_sign": {"agree": 2, "disagree": 0}, "on_each_pair's_order": {"agree": 1, "disagree": 0}}, "HSE06-D3(BJ) against r²SCAN+rVV10": {"on_each_member's_sign": {"agree": 2, "disagree": 0}, "on_each_pair's_order": {"agree": 1, "disagree": 0}, "mean_difference": 0.045, "mean_absolute_difference_as_percent_of_the_mean_size": 17.0, "mean_absolute_difference_in_changes_between_members_as_percent_of_their_mean_size": 31.0}, "rev-vdW-DF2 against r²SCAN+rVV10": {"on_each_member's_sign": {"agree": 2, "disagree": 0}, "on_each_pair's_order": {"agree": 1, "disagree": 0}, "mean_difference": -0.055, "mean_absolute_difference_as_percent_of_the_mean_size": 24.5, "mean_absolute_difference_in_changes_between_members_as_percent_of_their_mean_size": 44.8}, "ωB97M-V against r²SCAN+rVV10": {"on_each_member's_sign": {"agree": 2, "disagree": 0}, "on_each_pair's_order": {"agree": 1, "disagree": 0}, "mean_difference": 0.12, "mean_absolute_difference_as_percent_of_the_mean_size": 67.9, "mean_absolute_difference_in_changes_between_members_as_percent_of_their_mean_size": 124.1}, "RPBE against r²SCAN+rVV10": {"on_each_member's_sign": {"agree": 2, "disagree": 0}, "on_each_pair's_order": {"agree": 1, "disagree": 0}, "mean_difference": -0.11, "mean_absolute_difference_as_percent_of_the_mean_size": 41.5, "mean_absolute_difference_in_changes_between_members_as_percent_of_their_mean_size": 48.3}}}, {"quantity": "the largest rise on the whole way from the reactants to the products, any desorption included, in eV", "methods_and_checks": ["Plane-wave PAW DFT on slabs in the DFT code, with no zero-point terms. A learned potential proposed the structures, r²SCAN+rVV10 converged them, and any other method is a single point on those. This sort of step missed our check against measurements. Against 4 measured apparent activation energies, of silanes with silica's OH and of water with Al–CH₃, with zero-point terms added, r²SCAN+rVV10 was off by 0.27 eV on average (31% of their mean size), and too low in 2. On the same structures the error was 0.26 eV (30%) in HSE06-D3(BJ), 0.28 eV (33%) in rev-vdW-DF2, 0.48 eV (56%) in RPBE. Of 5 differences over 0.3 eV between those cases, r²SCAN+rVV10 had the right sign in 3, and was off by 0.45 eV (55%) on average. One reference was measured in supercritical CO₂, and one is our slope through two measured rates. No barrier of a metal precursor, or on a nitride, was checked. As a rough test of energies, one molecule's ligand exchanges in r²SCAN+rVV10 released this share of a whole cycle's measured heat, which includes the film's condensation: 72% for Al₂O₃. RPBE has no dispersion term, so can put a state that dispersion binds, as it does a large adsorbed molecule, far too high. The methods' agreement is therefore also counted without it."], "members": [{"member": "Cp", "r²SCAN+rVV10": 0.81, "HSE06-D3(BJ)": 0.54, "rev-vdW-DF2": 0.73, "RPBE": 0.23, "ωB97M-V": 0.71}, {"member": "iPr-amd", "note": "Its own record lists a doubt.", "r²SCAN+rVV10": 1.29, "HSE06-D3(BJ)": 1.34, "rev-vdW-DF2": 1.2, "RPBE": 0.08, "ωB97M-V": 1.35}], "agreement": {"margin": 0.03, "all methods but RPBE": {"on_each_member's_sign": {"agree": 2, "disagree": 0}, "on_each_pair's_order": {"agree": 1, "disagree": 0}}, "all methods": {"on_each_member's_sign": {"agree": 2, "disagree": 0}, "on_each_pair's_order": {"agree": 0, "disagree": 1}}, "HSE06-D3(BJ) against r²SCAN+rVV10": {"on_each_member's_sign": {"agree": 2, "disagree": 0}, "on_each_pair's_order": {"agree": 1, "disagree": 0}, "mean_difference": -0.11, "mean_absolute_difference_as_percent_of_the_mean_size": 15.2, "mean_absolute_difference_in_changes_between_members_as_percent_of_their_mean_size": 66.7}, "rev-vdW-DF2 against r²SCAN+rVV10": {"on_each_member's_sign": {"agree": 2, "disagree": 0}, "on_each_pair's_order": {"agree": 1, "disagree": 0}, "mean_difference": -0.085, "mean_absolute_difference_as_percent_of_the_mean_size": 8.1, "mean_absolute_difference_in_changes_between_members_as_percent_of_their_mean_size": 2.1}, "ωB97M-V against r²SCAN+rVV10": {"on_each_member's_sign": {"agree": 2, "disagree": 0}, "on_each_pair's_order": {"agree": 1, "disagree": 0}, "mean_difference": -0.02, "mean_absolute_difference_as_percent_of_the_mean_size": 7.6, "mean_absolute_difference_in_changes_between_members_as_percent_of_their_mean_size": 33.3}, "RPBE against r²SCAN+rVV10": {"on_each_member's_sign": {"agree": 2, "disagree": 0}, "on_each_pair's_order": {"agree": 0, "disagree": 1}, "mean_difference": -0.895, "mean_absolute_difference_as_percent_of_the_mean_size": 85.2, "mean_absolute_difference_in_changes_between_members_as_percent_of_their_mean_size": 131.2}}}, {"quantity": "the saddle's energy from the gas, in eV", "methods_and_checks": ["Plane-wave PAW DFT on slabs in the DFT code, with no zero-point terms. A learned potential proposed the structures, r²SCAN+rVV10 converged them, and any other method is a single point on those. This sort of step missed our check against measurements. Against 4 measured apparent activation energies, of silanes with silica's OH and of water with Al–CH₃, with zero-point terms added, r²SCAN+rVV10 was off by 0.27 eV on average (31% of their mean size), and too low in 2. On the same structures the error was 0.26 eV (30%) in HSE06-D3(BJ), 0.28 eV (33%) in rev-vdW-DF2, 0.48 eV (56%) in RPBE. Of 5 differences over 0.3 eV between those cases, r²SCAN+rVV10 had the right sign in 3, and was off by 0.45 eV (55%) on average. One reference was measured in supercritical CO₂, and one is our slope through two measured rates. No barrier of a metal precursor, or on a nitride, was checked. As a rough test of energies, one molecule's ligand exchanges in r²SCAN+rVV10 released this share of a whole cycle's measured heat, which includes the film's condensation: 72% for Al₂O₃. RPBE has no dispersion term, so can put a state that dispersion binds, as it does a large adsorbed molecule, far too high. The methods' agreement is therefore also counted without it."], "members": [{"member": "Cp", "r²SCAN+rVV10": -0.51, "HSE06-D3(BJ)": -0.36, "rev-vdW-DF2": -0.44, "RPBE": 0.16, "ωB97M-V": -0.19}, {"member": "iPr-amd", "note": "Its own record lists a doubt.", "r²SCAN+rVV10": -0.64, "HSE06-D3(BJ)": -0.6, "rev-vdW-DF2": -0.54, "RPBE": -0.11, "ωB97M-V": -0.58}], "agreement": {"margin": 0.03, "all methods but RPBE": {"on_each_member's_sign": {"agree": 2, "disagree": 0}, "on_each_pair's_order": {"agree": 1, "disagree": 0}}, "all methods": {"on_each_member's_sign": {"agree": 1, "disagree": 1}, "on_each_pair's_order": {"agree": 1, "disagree": 0}}, "HSE06-D3(BJ) against r²SCAN+rVV10": {"on_each_member's_sign": {"agree": 2, "disagree": 0}, "on_each_pair's_order": {"agree": 1, "disagree": 0}, "mean_difference": 0.095, "mean_absolute_difference_as_percent_of_the_mean_size": 16.5, "mean_absolute_difference_in_changes_between_members_as_percent_of_their_mean_size": 84.6}, "rev-vdW-DF2 against r²SCAN+rVV10": {"on_each_member's_sign": {"agree": 2, "disagree": 0}, "on_each_pair's_order": {"agree": 1, "disagree": 0}, "mean_difference": 0.085, "mean_absolute_difference_as_percent_of_the_mean_size": 14.8, "mean_absolute_difference_in_changes_between_members_as_percent_of_their_mean_size": 23.1}, "ωB97M-V against r²SCAN+rVV10": {"on_each_member's_sign": {"agree": 2, "disagree": 0}, "on_each_pair's_order": {"agree": 1, "disagree": 0}, "mean_difference": 0.19, "mean_absolute_difference_as_percent_of_the_mean_size": 33.0, "mean_absolute_difference_in_changes_between_members_as_percent_of_their_mean_size": 200.0}, "RPBE against r²SCAN+rVV10": {"on_each_member's_sign": {"agree": 1, "disagree": 1}, "on_each_pair's_order": {"agree": 1, "disagree": 0}, "mean_difference": 0.6, "mean_absolute_difference_as_percent_of_the_mean_size": 104.3, "mean_absolute_difference_in_changes_between_members_as_percent_of_their_mean_size": 107.7}}}, {"quantity": "the adsorption energy, in eV", "methods_and_checks": ["Plane-wave PAW DFT on slabs in the DFT code, with no zero-point terms. A learned potential proposed the structures, r²SCAN+rVV10 converged them, and any other method is a single point on those. This sort of step missed our check against measurements. Against 4 measured apparent activation energies, of silanes with silica's OH and of water with Al–CH₃, with zero-point terms added, r²SCAN+rVV10 was off by 0.27 eV on average (31% of their mean size), and too low in 2. On the same structures the error was 0.26 eV (30%) in HSE06-D3(BJ), 0.28 eV (33%) in rev-vdW-DF2, 0.48 eV (56%) in RPBE. Of 5 differences over 0.3 eV between those cases, r²SCAN+rVV10 had the right sign in 3, and was off by 0.45 eV (55%) on average. One reference was measured in supercritical CO₂, and one is our slope through two measured rates. No barrier of a metal precursor, or on a nitride, was checked. As a rough test of energies, one molecule's ligand exchanges in r²SCAN+rVV10 released this share of a whole cycle's measured heat, which includes the film's condensation: 72% for Al₂O₃. RPBE has no dispersion term, so can put a state that dispersion binds, as it does a large adsorbed molecule, far too high. The methods' agreement is therefore also counted without it."], "members": [{"member": "Cp", "r²SCAN+rVV10": -0.92, "HSE06-D3(BJ)": -0.86, "rev-vdW-DF2": -0.72, "RPBE": -0.08, "ωB97M-V": -0.91}, {"member": "iPr-amd", "note": "Its own record lists a doubt.", "r²SCAN+rVV10": -0.76, "HSE06-D3(BJ)": -0.72, "rev-vdW-DF2": -0.68, "RPBE": -0.19, "ωB97M-V": -0.63}], "agreement": {"margin": 0.03, "all methods but RPBE": {"on_each_member's_sign": {"agree": 2, "disagree": 0}, "on_each_pair's_order": {"agree": 1, "disagree": 0}}, "all methods": {"on_each_member's_sign": {"agree": 2, "disagree": 0}, "on_each_pair's_order": {"agree": 0, "disagree": 1}}, "HSE06-D3(BJ) against r²SCAN+rVV10": {"on_each_member's_sign": {"agree": 2, "disagree": 0}, "on_each_pair's_order": {"agree": 1, "disagree": 0}, "mean_difference": 0.05, "mean_absolute_difference_as_percent_of_the_mean_size": 6.0, "mean_absolute_difference_in_changes_between_members_as_percent_of_their_mean_size": 12.5}, "rev-vdW-DF2 against r²SCAN+rVV10": {"on_each_member's_sign": {"agree": 2, "disagree": 0}, "on_each_pair's_order": {"agree": 1, "disagree": 0}, "mean_difference": 0.14, "mean_absolute_difference_as_percent_of_the_mean_size": 16.7, "mean_absolute_difference_in_changes_between_members_as_percent_of_their_mean_size": 75.0}, "ωB97M-V against r²SCAN+rVV10": {"on_each_member's_sign": {"agree": 2, "disagree": 0}, "on_each_pair's_order": {"agree": 1, "disagree": 0}, "mean_difference": 0.07, "mean_absolute_difference_as_percent_of_the_mean_size": 8.3, "mean_absolute_difference_in_changes_between_members_as_percent_of_their_mean_size": 75.0}, "RPBE against r²SCAN+rVV10": {"on_each_member's_sign": {"agree": 2, "disagree": 0}, "on_each_pair's_order": {"agree": 0, "disagree": 1}, "mean_difference": 0.705, "mean_absolute_difference_as_percent_of_the_mean_size": 83.9, "mean_absolute_difference_in_changes_between_members_as_percent_of_their_mean_size": 168.7}}}, {"quantity": "the reaction energy, in eV", "methods_and_checks": ["Plane-wave PAW DFT on slabs in the DFT code, with no zero-point terms. A learned potential proposed the structures, r²SCAN+rVV10 converged them, and any other method is a single point on those. This sort of step missed our check against measurements. Against 4 measured apparent activation energies, of silanes with silica's OH and of water with Al–CH₃, with zero-point terms added, r²SCAN+rVV10 was off by 0.27 eV on average (31% of their mean size), and too low in 2. On the same structures the error was 0.26 eV (30%) in HSE06-D3(BJ), 0.28 eV (33%) in rev-vdW-DF2, 0.48 eV (56%) in RPBE. Of 5 differences over 0.3 eV between those cases, r²SCAN+rVV10 had the right sign in 3, and was off by 0.45 eV (55%) on average. One reference was measured in supercritical CO₂, and one is our slope through two measured rates. No barrier of a metal precursor, or on a nitride, was checked. As a rough test of energies, one molecule's ligand exchanges in r²SCAN+rVV10 released this share of a whole cycle's measured heat, which includes the film's condensation: 72% for Al₂O₃. RPBE has no dispersion term, so can put a state that dispersion binds, as it does a large adsorbed molecule, far too high. The methods' agreement is therefore also counted without it."], "members": [{"member": "Cp", "r²SCAN+rVV10": -0.18, "HSE06-D3(BJ)": -0.32, "rev-vdW-DF2": -0.14, "RPBE": -0.3, "ωB97M-V": -0.36}, {"member": "iPr-amd", "note": "Its own record lists a doubt.", "r²SCAN+rVV10": -0.09, "HSE06-D3(BJ)": -0.06, "rev-vdW-DF2": -0.06, "RPBE": -0.78, "ωB97M-V": -0.1}], "agreement": {"margin": 0.03, "all methods but RPBE": {"on_each_member's_sign": {"agree": 2, "disagree": 0}, "on_each_pair's_order": {"agree": 1, "disagree": 0}}, "all methods": {"on_each_member's_sign": {"agree": 2, "disagree": 0}, "on_each_pair's_order": {"agree": 0, "disagree": 1}}, "HSE06-D3(BJ) against r²SCAN+rVV10": {"on_each_member's_sign": {"agree": 2, "disagree": 0}, "on_each_pair's_order": {"agree": 1, "disagree": 0}, "mean_difference": -0.055, "mean_absolute_difference_as_percent_of_the_mean_size": 63.0, "mean_absolute_difference_in_changes_between_members_as_percent_of_their_mean_size": 188.9}, "rev-vdW-DF2 against r²SCAN+rVV10": {"on_each_member's_sign": {"agree": 2, "disagree": 0}, "on_each_pair's_order": {"agree": 1, "disagree": 0}, "mean_difference": 0.035, "mean_absolute_difference_as_percent_of_the_mean_size": 25.9, "mean_absolute_difference_in_changes_between_members_as_percent_of_their_mean_size": 11.1}, "ωB97M-V against r²SCAN+rVV10": {"on_each_member's_sign": {"agree": 2, "disagree": 0}, "on_each_pair's_order": {"agree": 1, "disagree": 0}, "mean_difference": -0.095, "mean_absolute_difference_as_percent_of_the_mean_size": 70.4, "mean_absolute_difference_in_changes_between_members_as_percent_of_their_mean_size": 188.9}, "RPBE against r²SCAN+rVV10": {"on_each_member's_sign": {"agree": 2, "disagree": 0}, "on_each_pair's_order": {"agree": 0, "disagree": 1}, "mean_difference": -0.405, "mean_absolute_difference_as_percent_of_the_mean_size": 300.0, "mean_absolute_difference_in_changes_between_members_as_percent_of_their_mean_size": 633.3}}}]}